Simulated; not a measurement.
{"formula": "MgHgCd2S4", "space_group": "I-42m", "property": "electronic permittivity and Born charges", "method": {"name": "HSE06 perturbation theory, with the ions held, on the structure from r²SCAN+rVV10", "program": "dft", "known_error": "In our tests of HSE06 on 19 crystals without moments, the electronic permittivity was typically 2% from the measured one, and at worst 35% too low."}, "notes": ["The indices and the reflectance, at normal incidence, hold well below the gap and above the vibrations, and the polarisability is by Clausius and Mossotti's relation. A single permittivity is a mean over directions, and the single index and the reflectance follow from the mean electronic permittivity. The principal indices are listed lowest first, and the birefringence is their spread.", "Tensors have x along a and y in the plane of a and b, and a Born tensor is that of the atom at its site's listed position, with a row for each direction of the field.", "The structure's stability wasn't tested in HSE06.", "The values leave out spin–orbit coupling.", "The remaining notes are on the crystal's structure and ground state.", "The gap in r²SCAN+rVV10 is typically 20 to 30% too narrow, by our tests."], "structure": {"cell": {"a": 5.8, "c": 11.644}, "sites": [["Mg", "2a", 0, 0, 0], ["Hg", "2b", 0, 0, 0.5], ["Cd", "4d", 0, 0.5, 0.25], ["S", "8i", 0.2409, 0.2409, 0.1227]], "relaxed_in": "r²SCAN+rVV10", "starting_structure": "a calculated one from the Alexandria database"}, "values": {"electronic_permittivity": 5.17, "refractive_index": 2.27, "principal_refractive_indices": [2.27, 2.27, 2.281], "birefringence": 0.011, "reflectance_below_the_gap": 0.151, "electronic_polarisability_Å3_per_formula_unit": 27.2, "electronic_permittivity_tensor": [[5.15, 0, 0], [0, 5.15, 0], [0, 0, 5.2]], "born_charges_e": [{"site": "Mg", "mean": 1.91, "tensor": [[2.0, 0, 0], [0, 2.0, 0], [0, 0, 1.74]]}, {"site": "Hg", "mean": 2.48, "tensor": [[2.43, 0, 0], [0, 2.43, 0], [0, 0, 2.58]]}, {"site": "Cd", "mean": 2.19, "tensor": [[2.16, -0.3, 0], [0.3, 2.16, 0], [0, 0, 2.23]]}, {"site": "S", "mean": -2.19, "tensor": [[-2.19, -0.03, 0.07], [-0.03, -2.19, 0.07], [0.09, 0.09, -2.2]]}]}, "ground_state": {"method": "r²SCAN+rVV10", "program": "dft", "energy_above_hull_meV_per_atom": 29, "magnetic_order": "none"}, "run_times": {"this_property": ["HSE06 single point (8 atoms, 3×3×3 k-mesh): 16 s on 16 vCPUs (AMD EPYC).", "HSE06 DFPT permittivity and Born charges with their ground state (8 atoms, 3×3×3 k-mesh, 4×4×4 k-mesh for the field's response in a reduced basis, 2×2×2 k-mesh for the exact exchange in that response): 4.2 min on 32 vCPUs (AMD EPYC).", "Together these used 2.3 vCPU-hours."]}}